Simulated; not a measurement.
{"formula": "Y2NiRuGa4", "space_group": "Amm2", "property": "optical response and colour of a metal", "method": {"name": "r²SCAN", "program": "dft", "known_error": "In our tests on 21 metals, its reflectance near 633 nm missed the measured one by 4 percentage points in the median, but by 19 to 28 in copper, TiN and AuAl₂, and in an earlier test by 38 in VN."}, "notes": ["The spectrum is that of independent particles, without local fields or spin–orbit coupling. The free electrons' damping isn't calculated, but taken as 0.1 eV. The transitions between bands are smeared by 0.1 eV, and their lifetimes, which would smooth peaks and dips, are left out.", "A reflectance is a flat surface's at normal incidence, and the colour is that of its mirror reflection in daylight. They and ε are means over polarisations. The film is free-standing and has that mean ε, and the sunlight is AM1.5G. The sphere is far smaller than the wavelength, and a value for a range is a mean over photon energy. The dip is the lowest clear local minimum from 390 to 750 nm, and its place is only rough.", "The lowest plasmon is taken as the first energy at which ε₁ rises through zero with an ε₂ under 2, or under 5 if that zero is sharp. The strongest peak of energy loss can lie far higher. Over 8 eV ε₁ often grazes zero, so the plasmon can be many eV wide, and another zero could have counted. Its energy hasn't been tested against measurement."], "structure": {"cell": {"a": 6.817, "b": 4.111, "c": 10.148}, "sites": [["Y", "2a", 0, 0, 0], ["Y", "2b", 0.5, 0, 0.1396], ["Ni", "2a", 0, 0, 0.2806], ["Ru", "2b", 0.5, 0, 0.8596], ["Ga", "4c", 0.1867, 0, 0.7167], ["Ga", "4c", 0.2959, 0, 0.4216]], "relaxed_in": "r²SCAN", "starting_structure": "a calculated one from the Open Quantum Materials Database"}, "values": {"unscreened_plasma_energy_of_free_electrons_eV": 3.59, "least_unscreened_plasma_energy_over_polarisations_eV": 2.57, "polarisation_of_plasmon_and_onset": "along b", "lowest_plasmon_eV": 14.51, "interband_onset_eV": null, "reflectance_percent": {"450 nm": 45, "550 nm": 51, "633 nm": 54, "650 nm": 54}, "permittivity_at_633_nm": {"ε1": 1.1, "ε2": 19}, "dip_in_reflectance": {"wavelength_nm": 420, "reflectance_percent": 43}, "interband_ε2": {"0.5 eV": 88, "0.75 eV": 41, "1 eV": 30, "1.25 eV": 23, "1.5 eV": 19, "2 eV": 19, "3 eV": 14, "5 eV": 9.2}, "colour_CIELAB": {"L*": 77, "a*": 0, "b*": 6, "C*": 6}, "sunlight_absorbed_by_an_opaque_piece_percent": 43, "daylight_through_a_10_nm_film_percent": 27, "width_of_hyperbolic_range_eV": 0.0, "absorption_of_a_small_sphere_in_water_um2_per_um3": {"400 to 700 nm": 17, "700 to 1350 nm": 6.1}, "mean_interband_ε2_from_800_to_2500_nm": 35}, "ground_state": {"method": "r²SCAN", "program": "dft", "energy_above_hull_meV_per_atom": 30, "magnetic_order": "none"}, "notes_on_the_results": {"notes": ["The free electrons' plasma energy is 3.59 eV (2.6 along a, 4.5 along b and 3.4 along c). The plasmon is given for light polarised along b, where the crystal conducts best. That polarisation's ε₁ first rises through zero at 2.84 eV, but with an ε₂ of 8.3 that is too damped to count as a plasmon. The lowest zero that is sharp, or has little loss, is the plasmon at 14.51 eV.", "For light polarised along b, the ε₂ of the transitions between bands is already over 1 at 0.3 eV, the lowest energy that is looked at, so no onset is given. A clear window, in which it stays under 1 just above the plasmon, is looked for only where the plasmon lies under 5 eV.", "At 633 nm, by axis, ε is 2.1 + 22i along a, −6.1 + 14i along b and 7.3 + 21i along c. Depending on the polarisation, it reflects 54% along a, 58% along b and 51% along c, a contrast of 8 points by the unrounded values.", "The absorption of a small sphere of it in water has no strong, clear peak between 0.5 and 5 eV, but rises to 54 μm² per μm³ by 5 eV. The sphere's plasmon needs ε₁ near −3.5 and a small ε₂.", "From 2.99 eV to 5.18 eV, ε₁ is negative for one polarisation and positive for another, and that is the widest of several such stretches. But to count as hyperbolic it has to be larger in size than ε₂ in both, and no such range is 0.05 eV wide. Within that stretch it comes nearest at 4.00 eV, where ε is −2.9 + 10i along a, 2.5 + 9.0i along b and −2.5 + 11i along c."]}, "run_times": {"this_property": ["r²SCAN single point with independent-particle optics (8 atoms, 480 k-points, 240-point k-mesh for the optics, 119 bands, k·p interpolation between the k-points): 2.5 min on 4 vCPUs (AMD EPYC)."]}}